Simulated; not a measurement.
{"formula": "Sc4In3Al", "space_group": "P4/mmm", "property": "relaxed structure and formation energy", "method": {"name": "r²SCAN", "program": "dft", "known_error": "On alloys and other crystals with few anions or none in our tests, it missed measured formation enthalpies by 0.05 eV per atom and volumes by 1.5% on average. Its competing phases and elements may have used any of our builds. Put on one zero, their energies agreed within 0.13 meV per atom in nine of ten, but about one magnetic run in fifty ended in another state."}, "notes": ["A learned potential took the relaxation's first steps, and DFT finished it. No distortion of lower symmetry was looked for, except any that an order of spins or orbitals brings, so the crystal may be unstable against one.", "The hull is built from a list of measured and predicted phases of these elements, in the same method. Most of those were relaxed by a learned potential and then loosely by DFT, which in a few left the potential's cell as it was.", "In our tests the cohesive energies of 22 transition metals missed by 0.4 eV per atom on average, and a compound carries its elements' errors in proportion.", "The states at the Fermi level are averaged over about 0.1 eV.", "A label such as Sc1 counts that element's sites, in the structure's order.", "The formation energy is relative to hcp Sc (ferromagnetic in r²SCAN, unlike the real metal; the moments lower that metal by about 40 meV per Sc atom), tetragonal In and fcc Al.", "Our list of phases has no other structure of this formula, so none was compared.", "r²SCAN can give a metal moments that are too large, or that the real one lacks, and can choose the wrong order."], "caution": "Some of these results are doubtful; see the notes after them.", "values": {"formation_energy_eV_per_atom": -0.531, "energy_above_hull_meV_per_atom": 6, "cohesive_energy_eV_per_atom": 3.89, "band_gap_eV": 0.0, "states_at_fermi_level_per_eV_per_atom": 0.54, "unenhanced_sommerfeld_coefficient_mJ_per_K2_per_mol_of_atoms": 1.27, "density_g_per_cm3": 5.32, "volume_Å3_per_atom": 21.53, "magnetic_order": "antiferromagnetic", "kind_of_order_is_decided_in_this_method": false, "net_moment_μB_per_formula_unit": 0.0, "dimensions_of_bonding": 3, "is_polar": false, "nearest_neighbours_Å": {"Sc–Al": 2.99, "Sc–In": 3.13}, "neighbours": {"Sc1": "8 In (4 at 3.13 and 4 at 3.14 Å) and 4 Sc at 3.16 Å [cuboctahedron]", "Sc2": "4 Al at 2.99 Å, 4 Sc at 3.16 Å and 4 In at 3.16 Å [cuboctahedron]", "In1": "8 Sc at 3.14 Å and 4 In at 3.16 Å [cuboctahedron]", "In2": "8 Sc (4 at 3.13 and 4 at 3.16 Å) and 4 In at 3.16 Å [cuboctahedron]", "Al": "8 Sc at 2.99 Å and 4 Al at 3.16 Å [cuboctahedron]"}, "lowest_mixture_of_other_formulas": [{"formula": "ScIn", "space_group": "P4/mmm", "share_of_atoms": 0.625, "formation_energy_eV_per_atom": -0.556, "structure_is_from": "the Materials Project"}, {"formula": "ScAl2", "space_group": "Fd-3m", "share_of_atoms": 0.188, "formation_energy_eV_per_atom": -0.53, "structure_is_from": "the Materials Project"}, {"formula": "Sc2In", "space_group": "P6_3/mmc", "share_of_atoms": 0.188, "formation_energy_eV_per_atom": -0.477, "structure_is_from": "the Materials Project"}], "energy_above_that_mixture_meV_per_atom": 6}, "structure": {"cell": {"a": 3.157, "c": 17.278}, "sites": [["Sc", "2g", 0, 0, 0.128], ["Sc", "2g", 0, 0, 0.3845], ["In", "1c", 0.5, 0.5, 0], ["In", "2h", 0.5, 0.5, 0.2551], ["Al", "1d", 0.5, 0.5, 0.5]], "relaxed_in": "r²SCAN", "before_relaxation": {"source": "a calculated one from the Alexandria database", "space_group": "P4/mmm", "cell": {"a": 3.166, "c": 17.304}, "sites": [["Sc", "2g", 0, 0, 0.129], ["Sc", "2g", 0, 0, 0.3871], ["In", "1c", 0.5, 0.5, 0], ["In", "2h", 0.5, 0.5, 0.2565], ["Al", "1d", 0.5, 0.5, 0.5]]}}, "notes_on_the_results": {"notes": ["The relaxed crystal is itself among the listed phases, one from Alexandria.", "The magnetic order is undecided, since the lowest states are too close to rank with confidence."]}, "run_times": {"relaxation_and_ground_state": ["The learned potential PET-MAD, first guess at the structure, which DFT may not use (8 atoms): 10 s on 4 vCPUs (AMD EPYC).", "r²SCAN single point, 25 runs: from 8 s (8 atoms, 196 k-points, light settings) to 39 s (8 atoms, 484 k-points, spin-polarised) on 4 vCPUs (AMD EPYC), summing to 8.2 min.", "r²SCAN single point, 9 runs (16 atoms, spin-polarised): from 8 s (100 k-points, light settings) to 17 s (264 k-points) on 16 vCPUs (AMD EPYC), summing to 96 s.", "r²SCAN relaxation, 6 runs (spin-polarised): from 15 s (8 atoms, 484 k-points, 4 steps) to 27 s (16 atoms, 264 k-points, 5 steps) on 16 vCPUs (AMD EPYC), summing to 1.9 min.", "r²SCAN single point with band energies (8 atoms, 484 k-points, bands at 162 k-points, spin-polarised): 24 s on 16 vCPUs (AMD EPYC).", "Together these used 96 vCPU-minutes."]}}